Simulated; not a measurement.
{"formula": "BaCoOS", "space_group": "Cmcm", "property": "Bader charges", "method": {"name": "r²SCAN, with Bader's analysis of the density", "program": "our DFT code", "known_error": "In our tests on over 100 crystals, our DFT code's and VASP's mean charges of an element differed by 0.01 e in the median, and by about 0.3 e at most, in perchlorates, where our DFT code's match a calculation with all the electrons."}, "notes": ["A Bader charge is not an oxidation state: in a salt it's usually smaller, and in an alloy it also counts how the atoms share the space.", "Our own script averages the atoms' charges, and gives any maximum of the density on a bond between two like atoms of a non-metal or metalloid to those atoms.", "The remaining notes are on the crystal's structure and ground state.", "r²SCAN can choose the wrong magnetic order, or give one to a crystal that really has none.", "r²SCAN puts the magnetic metals Cr, Fe and Co too low in energy beside many of their compounds, so this crystal's energy above the hull may be too high."], "caution": "The crystal's structure or ground state is in some doubt; see the notes after the results.", "structure": {"cell": {"a": 3.961, "b": 12.708, "c": 6.089}, "sites": [["Ba", "4c", 0, 0.386, 0.25], ["Co", "4c", 0, 0.0939, 0.25], ["O", "4a", 0, 0, 0], ["S", "4c", 0, 0.6874, 0.25]], "relaxed_in": "r²SCAN", "starting_structure": "a calculated one from the Materials Project"}, "values": {"mean_charges_e": {"Ba": 1.51, "Co": 1.03, "O": -1.32, "S": -1.21}, "mean_basin_volumes_Å3": {"Ba": 23.9, "Co": 11.7, "O": 14.1, "S": 26.9}}, "ground_state": {"method": "r²SCAN", "program": "our DFT code", "energy_above_hull_meV_per_atom": 15, "magnetic_order": "antiferromagnetic"}, "notes_on_the_results": {"notes": ["The remaining notes are on the crystal's structure and ground state.", "Without a U, the gap in r²SCAN of a compound with moments on an open d shell can be several times too narrow."]}, "run_times": {"this_property": ["Our DFT code, r²SCAN single point with Bader charges (16 atoms, 120 k-points, spin-polarised): 18 s on 16 vCPUs (AMD EPYC)."]}}